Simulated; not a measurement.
{"subject": "Diffusion of one Pb adatom on Os(0001)", "series": ["Adatoms on Os(0001), in which the adatom changes", "Pb adatoms on metals' close-packed faces, in which the substrate's metal changes"], "substrate": "The cell has Os₆₄ and one adatom, in 10.92 × 10.92 Å at 60°, and is 22.0 Å high. It was cut from the hcp crystal (a = 2.731 Å in r²SCAN+rVV10, and r²SCAN+rVV10's c/a of 1.578), with close-packed rows along x, and its lowest 32 atoms are held. The clean slab was relaxed in each semilocal method, also from one random shake, which found nothing lower by over 0.02 eV. No other reconstruction was tried, whatever the real face does.", "method": {"r²SCAN+rVV10": "Plane-wave PAW in the DFT code, with a cutoff of 570 eV (the middle of a smooth one), 3 × 3 k-points centred on Γ, Gaussian smearing of 0.15 eV extrapolated to zero, and a dipole correction. Sites and saddles were run without spin, unless a test of each found a lower magnetic state. Each site and saddle is converged to 0.03 eV/Å on DFT's own forces, and each saddle's DFT curvature along its path is negative or nearly zero, unless a doubt says otherwise. Forces had an SCF tolerance of 1e-6 eV an atom, which is looser than the default. Each energy had the default, and the program's search for lower electronic states.", "PBEsol": "Converged in the same way at its own lattice constant (-0.1%), with a cutoff of 420 eV. Its points began at r²SCAN+rVV10's, and it had no search of its own for other sites or paths.", "RPBE": "Converged in the same way at its own lattice constant (+1.2%), with a cutoff of 420 eV. Its points began at r²SCAN+rVV10's, and it had no search of its own for other sites or paths.", "search": "The learned potential PET-MAD-S v1.6.0, corrected to this case's 17 r²SCAN+rVV10 points, proposed the structures. From 6 unlike places it found 2 sites and traced 2 paths between sites, and 4 exchanges with one surface atom, of which DFT followed the lowest if it came within about 0.6 eV of the hops. Every energy here is DFT's, but which sites a saddle joins, and the stability of each point in other directions, rest on that corrected potential. An exchange that DFT didn't follow can still end far below the adatom's lowest site.", "left_out": "The energies have no zero-point or thermal part, and no spin–orbit coupling. The cell is neutral, and the surface has no defects but those named."}, "known_errors": ["Against 87 measured barriers on flat faces, mostly of metals, r²SCAN+rVV10's median error is 26% (0.08 eV), more often too high than too low, which misses our mark of 20%. Between cases that share an adatom or a substrate and differ by over 0.1 eV, it has the right order in 169 of 186 pairs, with a mean error of 47% of the mean difference. The measurements have errors too, and those of different laboratories sometimes differ severalfold. On the 67 that all three have, the median errors are 25% in r²SCAN+rVV10, 26% in PBEsol and 19% in RPBE.", "Against 26 measured adsorption energies of metal atoms, nearly all on metals, r²SCAN+rVV10's median error is 26% (0.53 eV; always guessing the measured median gives 15%), and it binds too strongly in 21. That misses our mark of 10%.", "A harder search from other starts, begun on another potential, was made for 24 random cases of this sort. It changed none of 31 barriers by over 0.03 eV, and 2 more had a value in only one of the searches. Rearranged structures are only met by chance, and it met one over 0.1 eV below the usual search's lowest in 1 of those cases. In one its lowest site was 1.6 eV (20%) higher.", "In 15 random cases on flat metals, two more layers with a finer k-mesh and more vacuum changed barriers by a mean of 0.01 eV (2% of their mean size) and at most 0.03 eV, and adsorption energies by a mean of 0.04 eV (1% or less of their mean size) and at most 0.14 eV. In 1 case the larger cell gave no barrier. In one more the two cells' lowest sites were unlike structures, 2.8 eV apart.", "In 11 random cases on flat metals, a wider cell changed barriers by a mean of 0.01 eV (3% of their mean size) and at most 0.07 eV, and adsorption energies by a mean of 0.04 eV (1% of their mean size) and at most 0.11 eV. In one more the two cells' lowest sites were unlike structures, 1.1 eV apart."], "meanings": "An adsorption energy is from the clean slab and the free atom, and is negative where the atom binds. A barrier for hopping is the highest saddle on the lowest route that was found from the adatom's lowest site to a copy of it, less that site's energy. A structure counts as rearranged, and not as a site, if an atom of the slab has left its place, or if the adatom lies over 2 Å below where it would touch the slab from above (by covalent radii).", "energies_eV": {"barrier for hopping, in the easiest direction": {"r²SCAN+rVV10": 0.077, "PBEsol": 0.065, "RPBE": 0.05}, "adsorption energy": {"r²SCAN+rVV10": -4.472, "PBEsol": -4.564, "RPBE": -3.714}}, "agreement_between_methods": ["The barrier for hopping spans 0.027 eV among these 3 methods, or 42% of their mean size.", "The adsorption energy spans 0.850 eV among these 3 methods, or 20% of their mean size.", "They agree on the sign of each energy that more than one of them gives."], "rates_per_second": {"about": "At 25, 100, 250 and 400 °C, for crossing one copy of that saddle from the site that its barrier counts from, by transition-state theory with no tunnelling or recrossing. Every method takes r²SCAN+rVV10's prefactors, which treat the adatom alone, on a held slab, as a quantum harmonic oscillator. The prefactors haven't been checked against measurements, and an error of 0.1 eV in a barrier changes a rate 49-fold at 25 °C and 5.6-fold at 400 °C.", "hopping, in the easiest direction": {"prefactor": "7.4e11, 7.4e11, 7.4e11, 7.4e11 (from vibrations of 1.0, 1.0 and 3.3 THz at the site, and 1.4 and 3.4 THz across the saddle)", "note": "The barrier is under 3 kT from 25 °C in r²SCAN+rVV10, PBEsol and RPBE. The motion is then no longer by separate hops, and the rate is only a scale.", "r²SCAN+rVV10": "3.7e10, 6.7e10, 1.3e11, 2.0e11", "PBEsol": "5.9e10, 9.8e10, 1.7e11, 2.4e11", "RPBE": "1.1e11, 1.6e11, 2.4e11, 3.1e11", "fastest_over_slowest": "2.9, 2.3, 1.8, 1.6"}}, "routes_in_r²SCAN+rVV10": {"barrier for hopping, in the easiest direction": "Routes of this height span the whole plane. On the corrected potential one of them has 2 moves, of 1.6 and 1.6 Å, and advances by (1.4, -2.4) Å."}, "sites_and_saddles_in_r²SCAN+rVV10": {"lowest site": {"place": "an hcp hollow (above an atom of the second layer)", "nearest_neighbours_A": "3 Os at 2.87", "height_over_the_clean_slab's_outermost_atom_A": 2.37, "most_displaced_atom_of_the_slab": "Os, by 0.07 Å", "adatom's_Bader_charge_e": 0.48, "adatom's_Hirshfeld_moment_muB": 0.0, "change_in_the_work_function_eV": -0.51, "atoms_around_the_adatom_A": "Pb 0.00 0.00 0.00; Os 0.00 1.65 -2.36; Os -1.43 -0.82 -2.36; Os 1.43 -0.82 -2.36; Os -2.74 1.58 -2.38; Os 2.74 1.58 -2.38; Os 0.00 -3.16 -2.38"}, "saddle of the hop": {"energy_over_the_lowest_site_eV": 0.077, "place": "0.2 Å from a bridge", "nearest_neighbours_A": "1 Os at 2.80, 1 Os at 2.81, 1 Os at 3.25", "height_over_the_clean_slab's_outermost_atom_A": 2.43, "most_displaced_atom_of_the_slab": "Os, by 0.05 Å", "adatom's_Bader_charge_e": 0.49, "adatom's_Hirshfeld_moment_muB": 0.0, "change_in_the_work_function_eV": -0.53, "adatom's_rough_share_of_the_motion_along_the_path": 0.99, "atoms_around_the_adatom_A": "Pb 0.00 0.00 0.00; Os -1.41 0.18 -2.42; Os 1.41 0.18 -2.42; Os 0.00 -2.17 -2.41; Os 0.00 2.57 -2.42; Os -2.73 -2.18 -2.43; Os 2.73 -2.18 -2.43"}, "other site 1": {"energy_over_the_lowest_site_eV": 0.057, "place": "an fcc hollow (above no atom of the second layer)", "nearest_neighbours_A": "3 Os at 2.89", "height_over_the_clean_slab's_outermost_atom_A": 2.42, "most_displaced_atom_of_the_slab": "Os, by 0.03 Å", "adatom's_Bader_charge_e": 0.49, "adatom's_Hirshfeld_moment_muB": 0.0, "change_in_the_work_function_eV": -0.51, "atoms_around_the_adatom_A": "Pb 0.00 0.00 0.00; Os 1.38 0.80 -2.41; Os -1.38 0.80 -2.41; Os 0.00 -1.60 -2.41; Os 0.00 3.16 -2.42; Os 2.73 -1.58 -2.42; Os -2.73 -1.58 -2.42"}}, "clean_surface": {"work_function_eV": {"r²SCAN+rVV10": 5.48, "PBEsol": 5.47, "RPBE": 5.2}, "top_layer's_d_band_centre_from_the_Fermi_level_eV": {"r²SCAN+rVV10": {"Os": -1.7}}}, "free_atom": {"moment_muB": {"r²SCAN+rVV10": 2.0, "PBEsol": 2.0, "RPBE": 2.0}, "has_fractional_occupations_in": ["PBEsol"]}, "run_times": ["r²SCAN+rVV10 relaxation of a bulk metal in the DFT code (2 atoms): 18 s on 8 vCPUs (AMD EPYC).", "r²SCAN+rVV10 relaxation of a clean slab (64 atoms): 483 s on 16 vCPUs (AMD EPYC).", "search for sites and paths on the learned potential PET-MAD-S v1.6.0 (65 atoms): 279 s on 8 vCPUs (AMD EPYC).", "r²SCAN+rVV10 single points that steer the search in the DFT code, 2 runs (65 atoms): 16 to 21 s each on one H100.", "search for sites and paths on the learned potential PET-MAD-S v1.6.0, corrected to the DFT points so far, 2 runs (65 atoms): 139 to 210 s each on 8 vCPUs (Intel Xeon).", "r²SCAN+rVV10 points that settle a minimum, and its search for lower states, in the DFT code, 2 runs (65 atoms): 61 to 70 s each on one H100.", "r²SCAN+rVV10 points that settle a saddle, and its search for lower states, in the DFT code (65 atoms): 59 s on one H100.", "r²SCAN+rVV10 single point of a clean slab, with the search for lower states, in the DFT code (64 atoms): 1,715 s on 16 vCPUs (Intel Xeon).", "r²SCAN+rVV10 states of a free atom in the DFT code (1 atoms): 298 s on 8 vCPUs (AMD EPYC).", "r²SCAN+rVV10 single points for the adatom's vibrations in the DFT code, 2 runs (65 atoms): 24 to 28 s each on one H100.", "PBEsol relaxation of a bulk metal in the DFT code (2 atoms): 9 s on 8 vCPUs (AMD EPYC).", "PBEsol relaxation of a clean slab, 2 runs (64 atoms): 23 to 319 s each on 16 vCPUs (AMD EPYC).", "PBEsol single point of a clean slab, with the search for lower states, in the DFT code (64 atoms): 318 s on 16 vCPUs (AMD EPYC).", "PBEsol states of a free atom in the DFT code (1 atoms): 67 s on 8 vCPUs (AMD EPYC).", "PBEsol points that settle a minimum, and its search for lower states, in the DFT code, 2 runs (65 atoms): 34 to 38 s each on one H100.", "PBEsol points that settle a saddle, and its search for lower states, in the DFT code (65 atoms): 37 s on one H100.", "RPBE relaxation of a bulk metal in the DFT code (2 atoms): 9 s on 8 vCPUs (AMD EPYC).", "RPBE relaxation of a clean slab, 2 runs (64 atoms): 32 to 323 s each on 16 vCPUs (AMD EPYC).", "RPBE single point of a clean slab, with the search for lower states, in the DFT code (64 atoms): 361 s on 16 vCPUs (AMD EPYC).", "RPBE states of a free atom in the DFT code (1 atoms): 34 s on 8 vCPUs (AMD EPYC).", "RPBE points that settle a minimum, and its search for lower states, in the DFT code, 2 runs (65 atoms): 31 to 34 s each on one H100.", "RPBE points that settle a saddle, and its search for lower states, in the DFT code (65 atoms): 48 s on one H100."]}